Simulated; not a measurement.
{"formula": "ScMnC", "space_group": "C2/m", "property": "plasma frequency and Fermi velocity", "method": {"name": "r²SCAN", "program": "The DFT code and BoltzTraP2 26.3.1", "known_error": "In our tests on 28 metals, its plasma frequencies missed the measured ones by 13% in the median and were mostly too high, most of all in the magnets Fe and FeSn, at 1.7 and 2.6 times the measured."}, "notes": ["BoltzTraP2 interpolated the bands from 400 irreducible k-points. The sums over the Fermi surface are at 300 K, without spin–orbit coupling. The plasma frequency is Drude's, unscreened. All electrons are taken to have one mean free path λ, which isn't calculated. Correlations that make electrons heavier are left out.", "These are the figures of the magnetic order that is given, and can change much with that order.", "The remaining notes are on the crystal's structure and ground state.", "r²SCAN can give a metal moments that are too large, or that the real one lacks, and can choose the wrong order."], "structure": {"cell": {"a": 8.913, "b": 3.095, "c": 6.113, "beta": 121.81}, "sites": [["Sc", "4i", 0.0751, 0, 0.3546], ["Mn", "4i", 0.3227, 0, 0.9236], ["C", "4i", 0.3177, 0, 0.2749]], "relaxed_in": "r²SCAN", "starting_structure": "a calculated one from the Alexandria database"}, "values": {"plasma_frequency_eV": 2.99, "rms_fermi_velocity_1e5_m_per_s": 3.03, "resistivity_times_mean_free_path_1e-16_ohm_m2": 17.7, "lowest_plasma_frequency_eV": 1.39, "highest_plasma_frequency_eV": 4.4, "resistivity_times_mean_free_path_along_best_axis_1e-16_ohm_m2": 9.01, "resistivity_times_mean_free_path_along_worst_axis_1e-16_ohm_m2": 64.4}, "ground_state": {"method": "r²SCAN", "program": "dft", "energy_above_hull_meV_per_atom": 137, "magnetic_order": "antiferromagnetic"}, "notes_on_the_results": {"notes": ["The plasma frequency is 4.40 eV along b, 2.35 at 2° from c and 1.39 at 2° from the normal to the bc plane, with a root mean square of 2.99. On their own k-mesh, these sums have 0.45 states per eV and atom at the Fermi level.", "The resistivity times λ is 9.01 × 10⁻¹⁶ Ω m² along b, 23.1 at 2° from c and 64.4 at 2° from the normal to the bc plane, with a harmonic mean of 17.7."]}, "run_times": {"this_property": ["r²SCAN single point with band energies, 3 runs (12 atoms, 768 k-points, spin-polarised): from 26 s (bands at 145 k-points) to 38 s (bands at 320 k-points) on 16 vCPUs (AMD EPYC), summing to 94 s.", "BoltzTraP2, band interpolation and Boltzmann transport, 2 runs (12 atoms, 16 bands): 4 s (145 irreducible k-points) and 5 s (400 irreducible k-points) on 4 vCPUs (AMD EPYC).", "Together these used 26 vCPU-minutes."]}}